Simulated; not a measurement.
{"fragment": "SiO", "formula": "SiO", "face": "NiSi₂(111)", "about": "Part of a survey of atoms and small clusters of C, B, Si and P, some with N or O, which a precursor or co-reactant might leave in the thermal atomic layer deposition of NiSi2 on itself. The slab was cut from the crystal at rev-vdW-DF2's lattice (a = 5.437 Å), and is 10.9 Å thick, with its lowest 50% of atoms held and Si outermost. In rev-vdW-DF2 it had the lowest surface energy of 18 endings of 9 low-index faces that aren't polar, each in its smallest cell, at chemical potentials midway between those of the film's equilibria with its two neighbouring solids. In rev-vdW-DF2's tests of this slab with Cl, CO and an adatom, a finer k-mesh than the energies' moved an energy of adsorption by up to 0.02 eV (2.5%), a wider cell (where the site was the same) by 0.009 eV (1.1%), and more held layers by 0.01 eV (1.2%), where the percentages are of those energies' mean size.", "method": "Plane-wave PAW DFT. rev-vdW-DF2 made the structures and vibrations, from starts that learned potentials proposed, and r²SCAN+rVV10, optB88-vdW and RPBE are single points on those structures. optB88-vdW is close kin to rev-vdW-DF2, so their agreement shows little, and RPBE has no dispersion, so it binds large fragments too weakly. A star marks what is adsorbed. Each fragment is alone in its cell on a clean face, where a film that grows is crowded and rough. Energies are electronic, with no zero-point energy unless they say so. The slab is Ni36Si72, with its lowest 54 atoms held, in a cell of 1.15 nm² by 25 Å, with a dipole correction. Its k-mesh is 2×2 shifted for structures and 3×3 shifted for energies, which are extrapolated from a Gaussian smearing of 0.2 eV. Each energy had a search for lower electronic states. rev-vdW-DF2's also tested for a magnet, and the other methods have spin only where it found one. Free molecules and solids were relaxed in rev-vdW-DF2 too, in cells and meshes of their own, and each method has one cutoff for them and the slab. Atoms count as bonded within 1.22 times the sum of their covalent radii plus 0.1 Å, and hollows of different stacking aren't told apart. Wavenumbers are with the slab held still, so by the reduced mass the stretch of a bond to one of its atoms is too low, by up to about half where that atom is much the lighter.", "search": "The learned potential PET-MAD relaxed 40 starts, which were made by docking it at random sites. It then tried 16 changes to the lowest. Another learned potential relaxed 48 more starts. DFT relaxed 2 of the proposed structures.", "known_errors": ["Against 9 binding energies of H, O and small molecules on Ru, Rh and Ir, derived from measurements, the mean absolute error was 0.33 eV (29% of the mean size) in rev-vdW-DF2, 0.49 (43%) in r²SCAN+rVV10, 0.33 (29%) in optB88-vdW and 0.29 (25%) in RPBE. In rev-vdW-DF2, all of them were too strong. RPBE's error is mostly that of NH₃ and two alkanes, which it binds too weakly or not at all. In rev-vdW-DF2, 7 differences between them of over 0.2 eV (0.61 on average) were 25% off, and 100% had the right sign. So rev-vdW-DF2 missed our pass mark (0.2 eV and 25%, with differences under 50% off and 85% right in sign). Trends between faces are barely tested. No measured case had a halogen, a precursor or a large ligand, or was on Mo or a compound.", "No measured case had B, Si, P, a bare cluster or a C–C scission, and the error in an energy of formation grows with each atom.", "A random 75 early fragments were searched again, about three times as hard and from another seed. In rev-vdW-DF2 that found a state over 0.1 eV lower (3% of a mean formation energy) in 6 of them, by at most 0.8 eV. The larger ones among them had had about 50 to 65 starts on PET-MAD, where later ones have 112."], "adsorption_energy_eV": {"reaction": "SiO(g) → SiO*", "rev-vdW-DF2": -2.57, "r²SCAN+rVV10": -2.98, "optB88-vdW": -2.53, "RPBE": -2.12, "range": "0.86 eV, 34% of their mean size (0.45 eV without RPBE)", "signs": "agree"}, "formation_energy_eV": {"reaction": "H2O(g) + SiH4(g) → SiO* + 3 H2(g)", "rev-vdW-DF2": -1.26, "r²SCAN+rVV10": -1.23, "optB88-vdW": -1.3, "RPBE": -0.76, "range": "0.54 eV, 47% of their mean size (0.07 eV without RPBE)", "signs": "agree"}, "desorption": {"about": "Whole, by detailed balance with an ideal gas, assuming that every collision sticks with no barrier, on 15 sites a nm². It may react sooner. The adsorbate's atoms vibrate harmonically on a rigid slab, with imaginary modes and those under 50 cm⁻¹ raised to that, which understates the entropy of what is loosely bound.", "°C": [200, 300, 400], "rev-vdW-DF2_zero_point_change_on_adsorbing_eV": 0.05, "free_energy_of_adsorption_at_10_Pa_eV": {"rev-vdW-DF2": [-1.32, -1.07, -0.82], "r²SCAN+rVV10": [-1.74, -1.49, -1.24], "optB88-vdW": [-1.29, -1.03, -0.78], "RPBE": [-0.87, -0.62, -0.37]}, "log10_rate_constant_per_s": {"rev-vdW-DF2": [-10.0, -5.3, -2.1], "r²SCAN+rVV10": [-14.4, -9.0, -5.2], "optB88-vdW": [-9.6, -5.0, -1.9], "RPBE": [-5.2, -1.4, 1.2], "range": [9.2, 7.6, 6.4], "range_without_RPBE": [4.8, 4.0, 3.3]}}, "in_rev-vdW-DF2": {"bonded": "O to 1 Si; Si to 1 Ni and 3 Si", "bonds_to_the_slab_Å": {"O1–Si(s)": [1.68], "Si2–Ni(s)": [2.49], "Si2–Si(s)": [2.5, 2.5, 2.81]}, "own_bonds_Å": {"O1–Si2": 1.73}, "bader_charge_e": -0.71, "bader_charges_e": {"O1": -1.6, "Si2": 0.88}, "work_function_eV": {"clean": 4.74, "with_it": 4.93}, "d_band_centre_of_the_bonded_atoms_when_clean_eV": -2.67, "largest_move_of_a_slab_atom_Å": 0.23, "wavenumbers_cm-1": "165 184 194 276 573 649", "poses_and_their_eV_above_it_on_the_structures_mesh": [["O to 1 Si; Si to 1 Ni and 3 Si", 0.0], ["O to 1 Si; Si to 2 Si", 0.4]], "structure_Å": "O1 0.00 0.00 1.60; Si2 -1.49 0.86 1.53; Si(s) 0.58 -0.33 0.05; Ni(s) -1.31 0.76 -0.95; Si(s) -3.14 -0.34 0.09; Si(s) -1.28 2.89 0.09"}, "run_times": ["a search for a fragment's poses with the learned potential PET-MAD (110 atoms): 179 s on 16 vCPUs (AMD EPYC).", "relaxations with a learned potential, and not DFT (110 atoms): 10 s on one shared H100.", "rev-vdW-DF2 relaxation of a slab, 3 runs (108 to 110 atoms): 33 to 104 s each on 16 vCPUs (AMD EPYC, Intel Xeon).", "rev-vdW-DF2 single point on a slab, with a search for lower electronic states, 3 runs (108 to 110 atoms): 17 to 342 s each on 16 vCPUs (AMD EPYC, Intel Xeon).", "r²SCAN+rVV10 single point on a slab, with a search for lower electronic states, 2 runs (108 to 110 atoms): 141 to 183 s each on 16 vCPUs (AMD EPYC).", "optB88-vdW single point on a slab, with a search for lower electronic states, 2 runs (108 to 110 atoms): 29 to 65 s each on 16 vCPUs (AMD EPYC).", "RPBE single point on a slab, with a search for lower electronic states, 2 runs (108 to 110 atoms): 36 to 43 s each on 16 vCPUs (AMD EPYC).", "rev-vdW-DF2 force constants of an adsorbate by finite differences in the DFT code (110 atoms): 200 s on 16 vCPUs (AMD EPYC)."]}